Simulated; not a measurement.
{"formula": "Yb3Pd4", "space_group": "R-3", "property": "magnetic ground state among collinear orders", "method": {"name": "r²SCAN", "program": "dft", "known_error": "On compounds of Ce, Yb and the actinides in our tests, it told rightly whether a magnet has a net moment or is an antiferromagnet in 29 of 41, and gave moments to 30 of 43 that have no magnetic order. Its competing phases and elements may have used any of our builds. Put on one zero, their energies agreed within 0.13 meV per atom in nine of ten, but about one magnetic run in fifty ended in another state."}, "notes": ["The moments are spins alone, and a site's is that within a sphere whose radius is about 0.4 of its atom's shortest bond.", "The values with spin–orbit coupling rest on a further run, with no atom moved and the spins started along c. All the others leave it out.", "r²SCAN binds trivalent Yb too weakly, by about 0.6 eV for each Yb atom beyond its usual error, and divalent YbCl₂ by 0.4, in our tests against measurement. It also puts Yb's filled 4f levels too high, which narrows the gap of a compound of divalent Yb or closes it.", "r²SCAN can give a metal moments that are too large, or that the real one lacks, and can choose the wrong order."], "caution": "Some of these results are doubtful; see the notes after them.", "values": {"magnetic_order": "ferromagnetic", "kind_of_order_is_decided_in_this_method": false, "net_moment_μB_per_formula_unit": 1.18, "magnetisation_T": 0.098, "site_moments_μB": {"Yb": 0.4}, "spin_polarisation_at_fermi_level_percent": -83, "with_spin_orbit": {"sizes_of_spin_moments_μB": {"Yb": 0.27}, "net_spin_moment_μB_per_formula_unit": 0.79}, "without_it_on_the_same_k_points": {"sizes_of_spin_moments_μB": {"Yb": 0.39}, "net_spin_moment_μB_per_formula_unit": 1.14}, "list_of_orders": [{"order": "spins opposed in all of the Yb–Yb pairs at 3.43 Å and all at 3.85 Å", "energy_meV_per_magnetic_atom": -0.4}, {"order": "spins opposed in none of the Yb–Yb pairs at 3.43 Å and all at 3.85 Å", "energy_meV_per_magnetic_atom": -0.3}, {"order": "parallel spins", "energy_meV_per_magnetic_atom": 0}, {"order": "spins opposed in 1/3 of the Yb–Yb pairs at 3.43 Å and 2/3 at 3.85 Å", "energy_meV_per_magnetic_atom": 0.4}]}, "structure": {"cell": {"a": 13.056, "c": 5.71}, "sites": [["Yb", "18f", 0.0414, 0.2102, 0.2359], ["Pd", "3a", 0, 0, 0], ["Pd", "3b", 0, 0, 0.5], ["Pd", "18f", 0.0512, 0.2681, 0.7198]], "relaxed_in": "r²SCAN", "starting_structure": "a calculated one from the Materials Project"}, "ground_state": {"method": "r²SCAN", "program": "dft", "energy_above_hull_meV_per_atom": 9}, "notes_on_the_results": {"notes": ["By their coarse meshes of k-points, the list's energies can be several meV off.", "The polarisation is averaged over about 0.1 eV, and is negative since it favours the minority spin.", "The magnetic order is undecided, since the lowest states are too close to rank with confidence. One of them has opposed spins and no net moment, and the values are for another.", "No state is clearly lower than this one, of those found from 11 collinear starts. The list's distances and energies, per Yb, are from rougher runs with fewer k-points, on the structure relaxed from parallel spins. With the full k-points, and relaxed only where that promised a gain, the best other state lies 0.2 meV per Yb lower. That is so slight that parallel spins are shown by convention. The list leaves out further states, from +0.4 up.", "Spin–orbit coupling takes the ground state's density of states at the Fermi level from 2.14 to 2.57 per eV per atom. So large a change may come from a sharp peak, and is then unreliable."]}}